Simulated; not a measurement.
{"formula": "Ti2RhPdCu2Al2", "space_group": "P-4m2", "property": "relaxed structure and formation energy", "method": {"name": "r²SCAN", "program": "dft", "known_error": "On alloys and other crystals with few anions or none in our tests, it missed measured formation enthalpies by 0.05 eV per atom and volumes by 1.5% on average. Its competing phases and elements may have used any of our builds. Put on one zero, their energies agreed within 0.13 meV per atom in nine of ten, but about one magnetic run in fifty ended in another state."}, "notes": ["A learned potential took the relaxation's first steps, and DFT finished it. No distortion of lower symmetry was looked for, except any that an order of spins or orbitals brings, so the crystal may be unstable against one.", "The hull is built from a list of measured and predicted phases of these elements, in the same method. Most of those were relaxed by a learned potential and then loosely by DFT, which in a few left the potential's cell as it was.", "In our tests the cohesive energies of 22 transition metals missed by 0.4 eV per atom on average, and a compound carries its elements' errors in proportion.", "The states at the Fermi level are averaged over about 0.1 eV.", "A label such as Cu1 counts that element's sites, in the structure's order.", "Our list of phases has no other structure of this formula, so none was compared."], "values": {"formation_energy_eV_per_atom": -0.619, "energy_above_hull_meV_per_atom": 21, "cohesive_energy_eV_per_atom": 4.85, "band_gap_eV": 0.0, "states_at_fermi_level_per_eV_per_atom": 0.64, "unenhanced_sommerfeld_coefficient_mJ_per_K2_per_mol_of_atoms": 1.51, "density_g_per_cm3": 7.2, "volume_Å3_per_atom": 14.02, "magnetic_order": "none", "dimensions_of_bonding": 3, "is_polar": false, "nearest_neighbours_Å": {"Ti–Cu": 2.61, "Ti–Rh": 2.61, "Cu–Al": 2.63, "Rh–Al": 2.63, "Pd–Al": 2.64}, "neighbours": {"Ti": "2 Rh at 2.61 Å, 4 Cu (2 at 2.61 and 2 at 2.65 Å), 2 Pd at 2.65 Å and 6 Al (1 at 3.00, 4 at 3.04 and 1 at 3.09 Å)", "Rh": "4 Ti at 2.61 Å, 4 Al at 2.63 Å and 6 Cu at 3.04 Å", "Pd": "4 Al at 2.64 Å, 4 Ti at 2.65 Å and 6 Cu at 3.04 Å", "Cu1": "4 Ti at 2.61 Å, 4 Al at 2.63 Å, 4 Rh at 3.04 Å and 2 Pd at 3.04 Å", "Cu2": "4 Al at 2.64 Å, 4 Ti at 2.65 Å, 4 Pd at 3.04 Å and 2 Rh at 3.04 Å", "Al": "2 Rh at 2.63 Å, 4 Cu (2 at 2.63 and 2 at 2.64 Å), 2 Pd at 2.64 Å and 6 Ti (1 at 3.00, 4 at 3.04 and 1 at 3.09 Å)"}, "lowest_mixture_of_other_formulas": [{"formula": "Ti2PdCu3Al2", "space_group": "P-4m2", "share_of_atoms": 0.5, "formation_energy_eV_per_atom": -0.457, "structure_is_from": "OQMD"}, {"formula": "Rh2TiAl", "space_group": "I4/mmm", "share_of_atoms": 0.25, "formation_energy_eV_per_atom": -1.077, "structure_is_from": "OQMD"}, {"formula": "TiPdCuAl", "space_group": "F-43m", "share_of_atoms": 0.25, "formation_energy_eV_per_atom": -0.569, "structure_is_from": "OQMD"}], "energy_above_that_mixture_meV_per_atom": 21}, "structure": {"cell": {"a": 4.293, "c": 6.086}, "sites": [["Ti", "2g", 0, 0.5, 0.2442], ["Rh", "1a", 0, 0, 0], ["Pd", "1c", 0.5, 0.5, 0.5], ["Cu", "1b", 0.5, 0.5, 0], ["Cu", "1d", 0, 0, 0.5], ["Al", "2g", 0, 0.5, 0.7512]], "relaxed_in": "r²SCAN", "before_relaxation": {"source": "a calculated one from the Open Quantum Materials Database", "space_group": "P-4m2", "cell": {"a": 4.319, "c": 6.114}, "sites": [["Ti", "2g", 0, 0.5, 0.2439], ["Rh", "1a", 0, 0, 0], ["Pd", "1c", 0.5, 0.5, 0.5], ["Cu", "1b", 0.5, 0.5, 0], ["Cu", "1d", 0, 0, 0.5], ["Al", "2g", 0, 0.5, 0.7514]]}}, "notes_on_the_results": {"notes": ["The formation energy is relative to ω-Ti (lower in r²SCAN than its usual form), fcc Rh, fcc Pd (ferromagnetic in r²SCAN, unlike the real metal; the moments lower that metal by about 10 meV per Pd atom), fcc Cu and fcc Al.", "No lower state came from starting with parallel or opposed spins."]}, "run_times": {"relaxation_and_ground_state": ["The learned potential PET-MAD, first guess at the structure, which DFT may not use (8 atoms): 11 s on 4 vCPUs (AMD EPYC).", "r²SCAN single point, 11 runs: from 9 s (8 atoms, 256 k-points, light settings) to 46 s (16 atoms, 128 k-points, spin-polarised, light settings) on 4 vCPUs (AMD EPYC), summing to 4.3 min.", "r²SCAN relaxation (8 atoms, 360 k-points, 5 steps): 21 s on 4 vCPUs (AMD EPYC).", "r²SCAN single point with band energies (8 atoms, 392 k-points, bands at 193 k-points): 32 s on 4 vCPUs (AMD EPYC).", "Together these used 22 vCPU-minutes."]}}